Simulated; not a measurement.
{"formula": "GeSeS", "space_group": "P2_1/c", "property": "point defect", "of": {"defect": "Dy on Ge's site"}, "method": {"name": "r²SCAN+rVV10 supercell at one k-point, searched from several starting structures in PBEsol, corrected for its size, and set against HSE06's band edges, with the 4f electrons of Dy held in the core, as many as Dy³⁺ has", "program": "VASP 6.6.1, with our DFT code for the band edges and the permittivity, and pydefect 0.10.1 for the correction", "known_error": "This sort of defect wasn't checked systematically, but donors' levels deeper than 0.1 eV were 0.4 eV from measured ones on average, and anion vacancies' 0.6 eV; any level at which the 4f shell of Dy gains or loses an electron is missing, and so is any charge that needs one, and localised holes were up to 0.8 eV too deep; formation energies were 0.5 eV off for Schottky and Frenkel pairs, nearly all in halides, and a like calculation of neutral oxygen vacancies was 0.8 eV off."}, "notes": ["Charges from +3 to −1 were calculated, in a supercell of 48 atoms whose images lie 11.5 Å apart. There, at one mean-value k-point, away from Γ, VASP relaxed 18 defect structures with PBEsol, and then, with r²SCAN+rVV10, the best at each charge that the defect held. A relaxation stops, often at its first step in the second functional, once it is predicted to gain under 4 meV more in the first or 8 meV in the second, and that gain is counted. One that runs out of steps may have up to 50 meV left. The size correction (after Kumagai and Oba) uses a static permittivity of 5.7 to 8.2 by axis.", "The remaining notes are on the crystal's structure and ground state.", "The gap in r²SCAN+rVV10 is typically 20 to 30% too narrow, by our tests."], "caution": "Some of these results are doubtful; see the notes after them.", "values": {"host_band_gap_eV": 2.61, "stable_charges": null, "transition_levels": [{"charges": "+3/+2", "above_valence_band_eV": null, "below_conduction_band_eV": null}, {"charges": "+2/+1", "above_valence_band_eV": null, "below_conduction_band_eV": null}, {"charges": "+1/0", "above_valence_band_eV": 0.85, "below_conduction_band_eV": 1.76}, {"charges": "0/-1", "above_valence_band_eV": 0.89, "below_conduction_band_eV": 1.73, "kind": "hole localised at the defect"}], "formation_energy_with_fermi_level_at_valence_band_top_eV": {"+3": 1.54, "+2": null, "+1": 1.56, "0": 2.41, "-1": 3.3}, "formation_energy_with_fermi_level_in_mid_gap_eV": 1.99, "growth_for_these_energies": {"favours_the_defect": "most", "chemical_potentials_from_elements_at_0_K_eV": {"Dy": -5.9, "Ge": -0.9}, "in_equilibrium_with": ["the phases into which the crystal would decompose, in its place", "elemental Se", "solid GeS₂ from the Materials Project", "solid GeSe₂ from the Materials Project", "solid Dy₆S₁₁ (structure by analogy)"]}, "unpaired_electrons_outside_4f_shells": {"+3": 0, "+1": 0, "0": 1, "-1": 0}, "capture_of_a_carrier": {"charge_before": 0, "captures": "electron", "zero_phonon_line_eV": 1.73, "relaxation_energy_eV": 0.81, "mean_phonon_energy_meV": 19, "huang_rhys_factor": 41.7, "classical_barrier_to_nonradiative_capture_eV": 0.26, "emission_peak_if_radiative_eV": 0.92, "emission_width_at_300_K_eV": 0.49}}, "structure": {"cell": {"a": 6.207, "b": 8.434, "c": 5.989, "beta": 99.86}, "sites": [["Ge", "4e", 0.1269, 0.1388, 0.1275], ["Se", "4e", 0.2529, 0.6076, 0.5073], ["S", "4e", 0.2533, 0.1385, 0.4985]], "relaxed_in": "r²SCAN+rVV10", "starting_structure": "a calculated one, made by putting other elements into a structure from the Materials Project or the Crystallography Open Database and relaxing it with the learned potential PET-OMat"}, "ground_state": {"method": "r²SCAN+rVV10", "program": "our DFT code", "energy_above_hull_meV_per_atom": 7, "magnetic_order": "none"}, "notes_on_the_results": {"notes": ["Aligned by the mean electrostatic potential, HSE06's valence-band top lies 0.32 eV below r²SCAN+rVV10's, and its conduction-band bottom 0.32 eV above r²SCAN+rVV10's, whose gap is 1.97 eV with the supercell's settings. Unless it is said below, a deep level stays put while those edges move, so its depth changes by that edge's shift.", "The level (+2/+1) isn't settled: at a charge of +2, no state was found that holds its electron, but with a calculated band mass of 0.62 free-electron masses that would be bound too tightly for a hydrogen-like model. Whatever that state's energy, the charges +3 and +1 cross 0.01 eV above the valence-band top and 2.60 eV below the conduction-band bottom. The charge of +1 may not be stable at all, since the state at a charge of +2 may lie lower. At the level (0/−1) the hole is localised on and around one Se (one with 1 Dy and 1 Ge neighbours). Its energy is taken from the orbital that it empties, in the distorted cell with that orbital filled, since r²SCAN would spread it out, and moves with the valence-band top from r²SCAN to HSE06.", "At a charge of −1, it has 3 S at 2.61 to 3.23 Å and 3 Se at 2.73 to 3.25 Å, where Ge had 2 S at 2.23 Å and 2 Se at 2.37 Å, and lies 0.8 Å off the site, and one S atom has moved 0.7 Å away from the defect's site. At a charge of +1, it has 3 S at 2.61 to 2.91 Å and 3 Se at 2.72 to 3.12 Å, where Ge had 2 S at 2.23 Å and 2 Se at 2.37 Å, and lies 2.0 Å off the site, and one S atom has moved 1.0 Å towards the defect's site, and one S and one Se have formed a bond of 2.25 Å. At a charge of +3, it has 3 S at 2.57 to 2.96 Å and 3 Se at 2.81 to 3.26 Å, where Ge had 2 S at 2.23 Å and 2 Se at 2.37 Å, and lies 2.5 Å off the site, and one S atom has moved 1.9 Å off its site, and one S and one Se have formed a bond of 2.23 Å. At a charge of 0 the defect has the localised hole. 48% of its orbital is on one Se, with 31% on one S nearby. The Se's bond to Ge, of 2.33 Å, lengthens by 0.03 Å, and its bond to Dy, of 2.76 Å, lengthens by 0.13 Å. At one S, the angle between its two bonds opens from 109° to 118°. Of the atoms that hold it, one S and one Se close from 4.18 to 3.30 Å.", "These energies put the crystal 7 meV per atom above its competing phases of other formulas, which is within the functional's error, so it is taken as level with them, which narrows the chemical potentials' range or fixes them.", "At a charge of 0 the defect can capture an electron from the conduction-band bottom, which frees 1.73 eV. The atoms then move, by 10.4 amu^½ Å in mass-weighted distance, and give 0.81 eV to phonons, so the emission peaks at 0.92 eV. Of that relaxation, 0.10 eV is the correction for the cell's size, mostly for the ions' polarisation beyond it. The motion and its forces are only those within the cell. By the forces that set off that motion, the phonons' mean energy is 19 meV, and so the Huang–Rhys factor is 42. That makes the band 0.29 eV wide at half its height in the cold, and 0.49 eV at 300 K. The two states' parabolas cross 0.26 eV up, which is the classical barrier to capture without light. Any error in HSE06's gap passes into these energies. Stiff modes rule the phonons' mean energy, so the Huang–Rhys factor is a lower bound. This isn't the light of a transition within Dy's own d or f shells, which wasn't calculated. In our tests in GaN, this method's emission peaks were 0.15 to 0.9 eV too low.", "At a charge of 0 and −1 at least one starting structure didn't settle, or rearranged the whole cell, and is left out. The 4f electrons of Dy are held in the core, so any band edge, level or trapping that they would bring is left out.", "These further numbers aren't settled. A state at a charge of +2 isn't counted, since this method can't put a further, loosely held hole on the same footing as the trapped first one. If it is counted, then by r²SCAN+rVV10's own states, at +3, +2, +1, 0 and −1, without the trapped one, (+3/+2) lies 0.06 eV inside the valence band, and (+2/+1) lies 0.08 eV above the valence-band top.", "There is only a bound on the energy at a charge of +2, so the levels on either side aren't settled.", "These numbers aren't settled, and are only for information. The charges that came out stable are +3, +1, 0 and −1. With the Fermi level at the valence-band top, the formation energy came out at 3.90 eV or less at a charge of +2. A bound isn't a run's energy, but that of the next charge with a weakly bound carrier added. Counted from the valence-band top, the runs put the level (+3/+1) at 0.01 eV.", "The size correction reaches 2.0 eV, so the energy at a charge of +3 is less sure. The charge 0 is stable by only 0.02 eV, which is within this method's error, so it may not be stable at all. At a charge of +1 and +3 it has moved so far that it is really an interstitial beside a vacancy. This Dy has no valence electron left to give once the defect's charge is −1, so at +1 and +3 the further holes are on the host's atoms. Only the nearest neighbours are listed, so longer bonds may be left out. HSE06 often makes so wide a gap too narrow, by a few tenths of an eV or, in the widest, by over 2 eV, so levels may lie further from one edge or both than is given, and one just inside the true gap may be missed. The edges' error also passes into the formation energies of charged states, and of those with a shallow or localised carrier."]}, "run_times": {"this_property": ["Our DFT code, r²SCAN single point, 2 runs (12 atoms): 9 s (36 k-points) and 17 s (126 k-points) on 4 vCPUs (AMD EPYC).", "Our DFT code, r²SCAN single point with band energies, 2 runs (12 atoms, 36 k-points): 8 s (bands at 56 k-points) and 12 s (bands at 95 k-points) on 16 vCPUs (AMD EPYC).", "Our DFT code, r²SCAN single point with band energies, 3 runs (12 atoms): from 13 s (36 k-points, bands at 30 k-points) to 17 s (60 k-points, bands at 4 k-points) on 4 vCPUs (AMD EPYC), summing to 46 s.", "Our DFT code, HSE06 single point with band energies (12 atoms, 45 k-points, bands at 6 k-points): 2.6 min on 16 vCPUs (AMD EPYC).", "Our DFT code, r²SCAN DFPT Γ-point phonons, permittivity and Born charges with their ground state (12 atoms, 60 k-points, further k-points of its own for the field's response): 53 s on 16 vCPUs (AMD EPYC).", "pydefect, finite-size charge corrections, 29 runs: 2 to 3 s each on 4 vCPUs (AMD EPYC), summing to 63 s.", "Its runs, timed or not, include those on the perfect crystal, and any on an element, but not those behind its hull of competing phases."]}}